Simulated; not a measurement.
{"formula": "MgTiIrGa", "space_group": "F-43m", "property": "Seebeck coefficient against doping and temperature", "of": {"carriers": "electrons"}, "method": {"name": "Boltzmann equation at a constant relaxation time, on r²SCAN's bands with spin–orbit coupling", "program": "The DFT code and BoltzTraP2 26.3.1", "known_error": "In our only tests with gaps over 1 eV in r²SCAN, on three oxides and TiCoSb, whose gaps reach 2.2 eV, it fell short of all 14 measured coefficients, typically by a third."}, "notes": ["BoltzTraP2 interpolated the bands from 144 k-points that symmetry leaves distinct, and misses further points near the edges by about 1 meV.", "In an intermetallic compound of a transition metal, HSE06 can make the gap far too wide.", "Each mass is that of one parabolic band with as many electrons and the same conductivity or Seebeck coefficient. Those are of the electrons alone, and count the undoped crystal's own among them.", "While one sign of carrier conducts, the coefficient depends on how the relaxation time changes with energy, and not on its length. The second set of values has scattering in proportion to the density of states, which in doped crystals missed measurements by more, nearly always falling short, and sometimes had the wrong sign.", "Doping only moves the Fermi level in the static crystal's bands, which is crude at 10²¹ per cm³. Phonon drag and polarons are left out, and whether the crystal can be so doped or so heated isn't calculated.", "The remaining notes are on the crystal's structure and ground state.", "In an intermetallic compound, boride, carbide or silicide of a transition metal, the gap in r²SCAN can be too wide as well as too narrow."], "caution": "Some of these results are doubtful; see the notes after them.", "values": {"net_doping_per_cm3": [1e+18, 1e+19, 1e+20, 1e+21], "seebeck_coefficient_microvolt_per_K": {"300 K": [-741, -543, -350, -181], "600 K": [-857, -659, -462, -269], "900 K": [-75, -673, -510, -314]}, "seebeck_coefficient_with_scattering_by_density_of_states_microvolt_per_K": {"300 K": [-629, -431, -237, -77], "600 K": [-770, -574, -377, -196], "900 K": [393, -535, -457, -268]}, "conductivity_over_relaxation_time_1e18_per_ohm_m_s": {"300 K": [0.017, 0.17, 1.7, 14], "600 K": [0.011, 0.11, 1.1, 11], "900 K": [0.027, 0.096, 0.93, 9.0]}, "undoped_seebeck_coefficient_microvolt_per_K": {"600 K": 382, "900 K": 292}, "undoped_seebeck_coefficient_with_scattering_by_density_of_states_microvolt_per_K": {"600 K": 832, "900 K": 556}, "undoped_conductivity_over_relaxation_time_1e18_per_ohm_m_s": {"600 K": 0.00037, "900 K": 0.03}, "undoped_carriers_of_each_sign_per_cm3": {"600 K": 1e+16, "900 K": 9.6e+17}, "fermi_level_above_the_conduction_band_bottom_eV": {"300 K": [-0.15, -0.09, -0.03, 0.04], "600 K": [-0.38, -0.26, -0.15, -0.02], "900 K": [-0.6, -0.46, -0.28, -0.09]}, "conductivity_mass_in_electron_masses": {"300 K": [1.6, 1.6, 1.7, 1.9], "600 K": [2.5, 2.5, 2.5, 2.7], "900 K": [3.0, 3.0, 3.0, 3.1]}, "seebeck_mass_in_electron_masses": {"300 K": [6.8, 6.8, 7.0, 8.1], "600 K": [8.4, 8.4, 8.4, 8.6], "900 K": [8.2, 8.2, 8.2, 8.2]}, "highest_power_factor_over_relaxation_time_1e10_W_per_m_K2_s": {"300 K": 48, "600 K": 77, "900 K": 89}, "doping_at_that_power_factor_per_cm3": {"300 K": 1e+21, "600 K": 1e+21, "900 K": 1e+21}, "seebeck_coefficient_at_that_power_factor_microvolt_per_K": {"300 K": -181, "600 K": -269, "900 K": -314}, "gap_of_these_bands_eV": 1.16}, "structure": {"cell": {"a": 6.202}, "sites": [["Mg", "4a", 0, 0, 0], ["Ti", "4c", 0.25, 0.25, 0.25], ["Ir", "4b", 0.5, 0.5, 0.5], ["Ga", "4d", 0.75, 0.75, 0.75]], "relaxed_in": "r²SCAN", "starting_structure": "a calculated one from the Open Quantum Materials Database"}, "ground_state": {"method": "r²SCAN", "program": "dft", "energy_above_hull_meV_per_atom": 18, "magnetic_order": "none"}, "notes_on_the_results": {"notes": ["The undoped crystal's own electrons and holes change the coefficient by 10 μV/K or more up to 10¹⁹ per cm³ at 900 K, and the second set's often at heavier doping and lower temperature too. Those values hang on the gap, and on giving electrons and holes the same relaxation time. HSE06 gives these bands a gap of 1.49 eV.", "The bands have a gap of 1.16 eV, against a gap of 1.24 eV without spin–orbit coupling.", "Within 0.3 eV of their bottom, the conduction bands have minima at a point near k = (0.63, 0.63, 0) (12 valleys, in one spin–orbit branch), at X (3 valleys, 0.03 eV higher), at a point near k = (0.63, 0.63, 0) (12 valleys, in one spin–orbit branch, 0.05 eV higher), at X (3 valleys, 0.10 eV higher) and further off at other points. Here k is in the reciprocal axes of the conventional cell. Valleys with a barrier of under 15 meV between them count as one. Where the coupling parts the spins, a valley that is named for a point may lie beside it.", "The undoped values hang on the gap, and the coefficient above all on the assumption that electrons and holes have the same relaxation time. At 600 K they hold only for a perfect crystal, since a real one's defects can outnumber so few carriers. At 600 K the coefficient can be tens of μV/K off, since the sums count no state over 18 kT from the Fermi level. At 300 K the gap is too wide for the sums to give them.", "The highest power factor is sought among the dopings of 10¹⁷ to 10²¹ per cm³ that give the coefficient the carriers' own sign, and leave the Fermi level within 0.5 eV of the gap. At 300, 600 and 900 K it is still rising at one of those limits."]}, "run_times": {"this_property": ["r²SCAN+SOC single point with band energies, 3 runs (4 atoms, 6×6×6 k-mesh): from 7 s (bands at 3 k-points) to 21 s (bands at 146 k-points) on 4 vCPUs (AMD EPYC), summing to 37 s.", "BoltzTraP2, band interpolation and Boltzmann transport (4 atoms, 16 bands, 144 irreducible k-points): 13 s on 4 vCPUs (AMD EPYC).", "BoltzTraP2, band interpolation and search for valleys (4 atoms, 16 bands, 144 irreducible k-points): 6 s on 4 vCPUs (AMD EPYC).", "Together these used 3.7 vCPU-minutes."]}}